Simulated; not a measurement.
{"formula": "C7H4BrF2NO", "space_group": "P2_12_12_1", "property": "relaxed structure and formation energy", "method": {"name": "r²SCAN+rVV10", "program": "dft", "known_error": "On molecular and organic crystals with hydrogen in our tests, none with a Hubbard U, it put 14 formation energies 0.1 eV per atom below their measured enthalpies, and made volumes 5% too small, on average. Its competing phases and elements may have used any of our builds. Put on one zero, their energies agreed within 0.13 meV per atom in nine of ten, but about one magnetic run in fifty ended in another state."}, "notes": ["The hull is built from a list of measured and predicted phases of these elements, in the same method. Most of those were relaxed by a learned potential and then loosely by DFT, which in a few left the potential's cell as it was.", "The formation energy leaves out zero-point energy, which matters with so much hydrogen, and in our tests those of compounds rich in N–H bonds lay 0.06 to 0.19 eV per atom below their measured enthalpies.", "The cohesive energy is relative to free atoms, and not to free molecules.", "An organic compound can lie far above the hull and still keep, since its bonds change only over high barriers.", "The groups are judged by their atoms' distances, and leave out bonds to metals.", "A label such as C1 counts that element's sites, in the structure's order.", "The formation energy is relative to graphite, H₂ molecules, O₂ molecules, N₂ molecules, solid Br₂ and F₂ molecules.", "Our list of phases has no other structure of this formula, so none was compared.", "In a crystal of molecules, the gap in r²SCAN+rVV10 was typically 35 to 45% narrower than by G₀W₀ in our tests."], "values": {"formation_energy_eV_per_atom": -0.382, "energy_above_hull_meV_per_atom": 292, "cohesive_energy_eV_per_atom": 5.02, "band_gap_eV": 4.1, "gap_is_direct": false, "least_direct_gap_eV": 4.11, "density_g_per_cm3": 2.15, "volume_Å3_per_atom": 11.37, "magnetic_order": "none", "covalent_groups_of_non_metals_per_formula_unit": {"C7H4BrF2NO": 1}, "dimensions_of_bonding": 0, "is_polar": false, "nearest_neighbours_Å": {"H–N": 1.03, "C–H": 1.08, "C–O": 1.23, "C–F": 1.34, "C–C": 1.38, "C–Br": 1.89}, "neighbours": {"C1": "2 C at 1.39 Å (122° apart) and 1 Br at 1.89 Å", "C2 and C4": "1 F at 1.34 Å and 2 C at 1.38 to 1.39 Å", "C3 and C6": "1 H at 1.08 Å and 2 C at 1.38 to 1.39 Å (C–C–C 117 to 118°)", "C5": "1 H at 1.10 Å, 1 O at 1.23 Å and 1 N at 1.35 Å (O–C–N 126°)", "C7": "2 C at 1.39 Å and 1 N at 1.40 Å", "H1": "1 N at 1.03 Å, facing 1 O at 1.79 Å (N–H···O 155°)", "H2, H3 and H4": "1 C at 1.08 to 1.10 Å", "O": "1 C at 1.23 Å", "N": "1 H at 1.03 Å and 2 C at 1.35 and 1.40 Å (C–N–C 124°)", "Br": "1 C at 1.89 Å", "F1 and F2": "1 C at 1.34 Å"}, "lowest_mixture_of_other_formulas": [{"formula": "C", "share_of_atoms": 0.399}, {"formula": "NH4(HF)3F", "space_group": "R3c", "share_of_atoms": 0.286, "formation_energy_eV_per_atom": -1.365, "structure_is_from": "the Materials Project"}, {"formula": "NH4Br3", "space_group": "Pnma", "share_of_atoms": 0.167, "formation_energy_eV_per_atom": -0.467, "structure_is_by_analogy": true}, {"formula": "CO2", "space_group": "Pa-3", "share_of_atoms": 0.094, "formation_energy_eV_per_atom": -1.384, "structure_is_from": "the Materials Project"}, {"formula": "CF4", "space_group": "C2/c", "share_of_atoms": 0.037, "formation_energy_eV_per_atom": -2.036, "structure_is_from": "the Materials Project"}, {"formula": "N2", "space_group": "P4_2/mnm", "share_of_atoms": 0.018, "formation_energy_eV_per_atom": -0.047, "structure_is_from": "the Materials Project"}], "energy_above_that_mixture_meV_per_atom": 292}, "structure": {"cell": {"a": 4.48, "b": 11.005, "c": 14.757}, "sites": [["C", "4a", 0.0367, 0.0902, 0.0704], ["C", "4a", 0.0335, 0.2411, 0.1852], ["C", "4a", 0.0776, 0.6986, 0.3964], ["C", "4a", 0.1416, 0.9278, 0.6967], ["C", "4a", 0.1962, 0.2466, 0.3903], ["C", "4a", 0.2565, 0.0254, 0.1157], ["C", "4a", 0.251, 0.1796, 0.2347], ["H", "4a", 0.0911, 0.2797, 0.6718], ["H", "4a", 0.1574, 0.0595, 0.5901], ["H", "4a", 0.2465, 0.7502, 0.4319], ["H", "4a", 0.1713, 0.7269, 0.9498], ["O", "4a", 0.0773, 0.7394, 0.1062], ["N", "4a", 0.1349, 0.7778, 0.8171], ["Br", "4a", 0.1086, 0.5279, 0.5407], ["F", "4a", 0.0729, 0.4873, 0.7582], ["F", "4a", 0.0689, 0.8469, 0.2827]], "relaxed_in": "r²SCAN+rVV10", "before_relaxation": {"source": "a measured one from the Crystallography Open Database", "space_group": "P2_12_12_1", "cell": {"a": 4.558, "b": 11.499, "c": 15.026}, "sites": [["C", "4a", 0.0389, 0.0928, 0.0779], ["C", "4a", 0.0449, 0.2372, 0.1877], ["C", "4a", 0.0644, 0.6986, 0.3922], ["C", "4a", 0.1591, 0.927, 0.7039], ["C", "4a", 0.1893, 0.2407, 0.3907], ["C", "4a", 0.2424, 0.0284, 0.1232], ["C", "4a", 0.2452, 0.1771, 0.2381], ["H", "4a", 0.0419, 0.2725, 0.6745], ["H", "4a", 0.1884, 0.042, 0.6011], ["H", "4a", 0.2007, 0.7416, 0.4245], ["H", "4a", 0.2159, 0.7365, 0.9427], ["O", "4a", 0.0793, 0.7348, 0.1073], ["N", "4a", 0.1444, 0.7825, 0.8206], ["Br", "4a", 0.1005, 0.5347, 0.5324], ["F", "4a", 0.0436, 0.4878, 0.7511], ["F", "4a", 0.0476, 0.8418, 0.2822]]}}, "measured": ["Measured at 294 K: a = 4.558 Å, b = 11.499 Å and c = 15.026 Å (Ferguson et al., Acta Crystallographica C, 1998; COD 2008032). The relaxed volume is 7.6% smaller. In the measured cell, the relaxed fractional coordinates put every atom but H within 0.18 Å of its measured place, and every H within 0.30 Å. A measured place of H is often rough, above all where it was found with X-rays, which hardly see H and put it too near the atom that it is bonded to."], "notes_on_the_results": {"notes": ["DFT reaches this structure both by itself and after a learned potential has taken the relaxation's first steps. No distortion of lower symmetry was looked for, except any that an order of spins or orbitals brings, so the crystal may be unstable against one.", "Its volume ends 8% smaller than in the measured structure from which it began. The calculation leaves out thermal and zero-point expansion.", "The strongest bonds, judged by their lengths, form separate C₇H₄ONBrF₂ groups, and the shortest contact between those is H–O at 1.79 Å. Between atoms other than H it is O–N at 2.75 Å.", "No moments survive from a start with parallel spins.", "The band gap is indirect, from the zone-boundary point k = (0, 0.5, 0) to Γ. At their nearest, the two edges' k-points lie 0.29 Å⁻¹ apart. The least direct gap lies at Γ. Here k is in the reciprocal axes of the conventional cell."]}, "run_times": {"relaxation_and_ground_state": ["The learned potential PET-MAD, first guess at the structure, which DFT may not use (64 atoms): 19 s on 4 vCPUs (AMD EPYC).", "r²SCAN+rVV10 single point, 2 runs (64 atoms, 12 k-points, spin-polarised): 18 to 40 s each on 16 vCPUs (Intel Xeon).", "r²SCAN+rVV10 relaxation, 3 runs (64 atoms): from 16 s (60 k-points, 2 steps) to 44 s (12 k-points, 12 steps) on 16 vCPUs, summing to 97 s.", "r²SCAN+rVV10 single point with band energies, 2 runs (64 atoms, 12 k-points): 24 s (bands at 46 k-points) and 27 s (bands at 19 k-points) on 16 vCPUs.", "Together these used 56 vCPU-minutes."]}}